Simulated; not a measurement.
{"formula": "Ac2AsH2Cl", "space_group": "P-3m1", "property": "refractive index and optical absorption", "method": {"name": "r²SCAN by independent particles, moved to HSE06's gap, without excitons, local fields, phonons or spin–orbit coupling", "program": "dft", "known_error": "In our tests on 54 crystals with direct gaps over 1.2 eV, it missed the refractive index measured below the gap by 3% on average, while Abbe numbers were about a quarter too high, and absorption near the edge was often only half the measured."}, "notes": ["The onsets share the error of HSE06's gap. In our tests on 150 semiconductors to which it gave 1 to 4 eV, HSE06 missed the measured gap by 0.3 eV on average, and was up to about 1 eV too narrow in ionic ones.", "The remaining notes are on the crystal's structure and ground state.", "The gap in r²SCAN is typically 20 to 30% too narrow, by our tests."], "caution": "Some of these results are doubtful; see the notes after them.", "structure": {"cell": {"a": 4.327, "c": 8.116}, "sites": [["Ac", "2d", "1/3", "2/3", 0.2371], ["As", "1a", 0, 0, 0], ["H", "2d", "1/3", "2/3", 0.7194], ["Cl", "1b", 0, 0, 0.5]], "relaxed_in": "r²SCAN", "starting_structure": "a calculated one from the Alexandria database"}, "values": {"refractive_index_at_long_wavelengths": 2.61, "electronic_permittivity": 6.81, "refractive_index_at_589_nm": 2.91, "refractive_index_at_589_nm_by_polarisation": {"across c": 2.95, "along c": 2.84}, "birefringence_at_long_wavelengths": 0.078, "birefringence_at_589_nm": 0.105, "abbe_number": null, "onset_of_direct_absorption_at_1_per_μm_eV": 2.34, "onset_above_band_gap_eV": 0.23, "onset_of_direct_absorption_at_10_per_μm_eV": 2.99, "direct_absorption_at_589_nm_per_μm": 0.076, "efficiency_of_an_ideal_solar_cell_0.5_μm_thick_by_direct_absorption_percent": 15.0}, "ground_state": {"method": "r²SCAN", "program": "dft", "energy_above_hull_meV_per_atom": 4, "magnetic_order": "none"}, "notes_on_the_results": {"notes": ["Every transition is moved up by 0.31 eV, which makes the least direct gap 2.10 eV, as in HSE06. That is also its band gap.", "The transition across r²SCAN's least direct gap, at Γ, is weak: its Kane energy 2|p|²/m is 0.64 eV, as a mean over polarisations (0.00 across c and 1.9 along c). The first transition at that point whose mean Kane energy is 1 eV or more lies 0.22 eV higher.", "Some polarisation reaches 1 per μm at 2.20 eV, and at 2.34 eV all of them do, a spread of 0.14 eV. By axis, it is first reached at 2.34 eV across c and 2.20 eV along c.", "Up to 9 eV, the mean ε₂, smoothed by 0.1 eV, has peaks of 7.5 at 3.2 eV and 10 at 5.4 eV.", "Light of 589 nm lies above the direct gap, so the index there is the real part of a complex one, which we haven't tested and which can change fast with the wavelength. The mean index rises by 0.2983 from 656 to 486 nm, for an Abbe number of 6.4, which doesn't count, since the crystal absorbs at or near those wavelengths.", "Sunlight (AM1.5G) offers 12.5 mA/cm² above the band gap of 2.10 eV, of which a film 500 nm thick on a mirror, with no reflection at its front, absorbs 9.1. With only the radiative loss of a perfect absorber with that gap, a film's efficiency would be 15.0%.", "Spin–orbit coupling, which is left out, narrows the least direct gap by 0.06 eV, and may move the onsets by as much."]}, "run_times": {"this_property": ["HSE06 single point with band energies (6 atoms, 81 k-points, bands at 5 k-points): 20 s on 16 vCPUs (Intel Xeon).", "r²SCAN single point with independent-particle optics, 2 runs (6 atoms, 196 k-points): 19 s (1 k-point for the optics, 35 empty bands) and 5.4 min (50 empty bands, k·p interpolation between the k-points) on 4 vCPUs (Intel Xeon).", "Together these used 28 vCPU-minutes."]}}